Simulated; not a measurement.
{"formula": "La3In", "space_group": "Pm-3m", "property": "phonon-limited electrical resistivity", "method": {"name": "An attempt at harmonic phonons and their coupling to each spin's electrons by linear response in PBEsol, without spin–orbit coupling", "program": "dft", "known_error": "It leaves out magnons and disorder of the spins, and in our tests it gave 0.24 to 0.79 times the measured resistivities of seven magnets that are ordered at 300 K, and Fe's current a polarisation of 21%, against 77% measured in a film (arXiv:2412.20531)."}, "notes": ["It's in PBEsol since we don't run r²SCAN's linear response on magnets.", "The remaining notes are on the crystal's structure and ground state.", "A real form can lie above another if it is made at high pressure or temperature. DFT can also misrank two forms, as r²SCAN puts rutile above anatase, and hcp Co above bcc."], "caution": "The crystal's structure or ground state is in some doubt; see the notes after the results.", "structure": {"cell": {"a": 5.081}, "sites": [["La", "3c", 0, 0.5, 0.5], ["In", "1a", 0, 0, 0]], "relaxed_in": "r²SCAN", "starting_structure": "a measured one from the Crystallography Open Database"}, "values": {"resistivity_300K_microohm_cm": null}, "ground_state": {"method": "r²SCAN", "program": "dft", "energy_above_hull_meV_per_atom": 6, "magnetic_order": "ferromagnetic", "kind_of_order_is_decided_in_this_method": false}, "notes_on_the_results": {"notes": ["No value is given. PBEsol loses its moments, so the response would be of another state than the ground state's. Either state may be the real one.", "The remaining notes are on the crystal's structure and ground state.", "The crystal lies 6 meV per atom above another structure of this formula, one built by analogy with a form of Pr₃In, in space group P6_3/mmc.", "The magnetic order is undecided, since the lowest states are too close to rank with confidence. DFT often gives a metal weak moments that the real one lacks, so this one's may not be real."]}, "run_times": {"this_property": ["PBEsol single point (4 atoms, 5×5×5 k-mesh, spin-polarised): 5 s on 4 vCPUs (AMD EPYC).", "PBEsol relaxation, 2 runs (4 atoms, 4 steps): 5 s (500 k-points) and 8 s (2,048 k-points) on 4 vCPUs (AMD EPYC).", "PBEsol relaxation (4 atoms, 2,048 k-points, spin-polarised, 2 steps): 6 s on 16 vCPUs (AMD EPYC).", "Together these used 2.8 vCPU-minutes."]}}